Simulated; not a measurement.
{"formula": "C8H7N5O2", "space_group": "P-1", "property": "refractive index and optical absorption", "method": {"name": "r²SCAN+rVV10 by independent particles, moved to HSE06's gap, without excitons, local fields, phonons or spin–orbit coupling", "program": "dft", "known_error": "In our tests on three crystals of molecules or rare-gas atoms the refractive index was 6 to 9% too high, partly because their relaxed cells are denser than the measured ones."}, "notes": ["Local fields, which are strong in a molecule or a molecular ion, would lower the index most along its bonds, and can halve the birefringence, though they hardly changed a carbonate's.", "The onsets rest on HSE06's gap, which is too narrow in such crystals, and leave out excitons, which lower a real edge and so take back much of that error, or reverse it. In our two tests, that gap lay 0.3 and 0.4 eV above the measured edge of absorption.", "Coordinates of k are in the reciprocal axes of the conventional cell.", "The remaining notes are on the crystal's structure and ground state.", "In a crystal of molecules, the gap in r²SCAN+rVV10 was typically 35 to 45% narrower than by G₀W₀ in our tests."], "structure": {"cell": {"a": 6.863, "b": 6.977, "c": 10.273, "alpha": 77.51, "beta": 73.2, "gamma": 68.79}, "sites": [["C", "2i", 0.0964, 0.2059, 0.1796], ["C", "2i", 0.1989, 0.6774, 0.4945], ["C", "2i", 0.1928, 0.0814, 0.0667], ["C", "2i", 0.2074, 0.8723, 0.0875], ["C", "2i", 0.2695, 0.1737, 0.9359], ["C", "2i", 0.2984, 0.7564, 0.9789], ["C", "2i", 0.3609, 0.0591, 0.8267], ["C", "2i", 0.3746, 0.8513, 0.8503], ["H", "2i", 0.1155, 0.8008, 0.4254], ["H", "2i", 0.1466, 0.7998, 0.1879], ["H", "2i", 0.2239, 0.5261, 0.4686], ["H", "2i", 0.2553, 0.336, 0.9197], ["H", "2i", 0.3521, 0.6943, 0.4913], ["H", "2i", 0.3077, 0.5955, 0.9946], ["H", "2i", 0.4188, 0.1285, 0.7247], ["O", "2i", 0.4382, 0.1943, 0.3728], ["O", "2i", 0.4553, 0.5543, 0.7538], ["N", "2i", -0.0116, 0.1454, 0.3029], ["N", "2i", -0.0021, 0.4624, 0.2917], ["N", "2i", 0.0681, 0.6915, 0.6328], ["N", "2i", 0.1032, 0.3994, 0.1721], ["N", "2i", 0.4705, 0.7291, 0.7361]], "relaxed_in": "r²SCAN+rVV10", "starting_structure": "a measured one from the Crystallography Open Database"}, "values": {"refractive_index_at_long_wavelengths": 1.84, "electronic_permittivity": 3.4, "refractive_index_at_589_nm": 1.94, "refractive_index_at_589_nm_by_polarisation": {"at 26° from a": 1.5, "at 32° from b": 1.97, "at 35° from c": 2.26}, "birefringence_at_long_wavelengths": 0.611, "birefringence_at_589_nm": 0.763, "abbe_number": 10, "onset_of_direct_absorption_at_1_per_μm_eV": 3.38, "onset_above_band_gap_eV": 0.04, "onset_of_direct_absorption_at_10_per_μm_eV": 3.59, "direct_absorption_at_589_nm_per_μm": 0, "efficiency_of_an_ideal_solar_cell_0.5_μm_thick_by_direct_absorption_percent": 1.8}, "ground_state": {"method": "r²SCAN+rVV10", "program": "dft", "energy_above_hull_meV_per_atom": 408, "magnetic_order": "none"}, "notes_on_the_results": {"notes": ["Every transition is moved up by 0.78 eV, which makes the least direct gap 3.38 eV, as in HSE06. The band gap in HSE06 is 3.34 eV, and without phonons nothing is absorbed between the two.", "The transition across r²SCAN+rVV10's least direct gap, at the zone-boundary point k = (0, 0.5, 0.5), is forbidden or nearly so: its Kane energy 2|p|²/m is under 0.01 eV. The first transition at that point whose mean Kane energy is 1 eV or more lies 0.35 eV higher.", "Some polarisation reaches 1 per μm at 3.38 eV, and at 3.58 eV all of them do, a spread of 0.20 eV. The first polarisation lies at 51° from a and the last at 44° from a, 78° apart.", "Up to 10 eV, the mean ε₂, smoothed by 0.1 eV, has 5 peaks, of which the lowest in energy and the most prominent are 8.3 at 3.8 eV, 3.2 at 5.7 eV, 3.8 at 6.2 eV and 2.5 at 7.3 eV."]}, "run_times": {"this_property": ["HSE06 single point with band energies (44 atoms, 24 k-points, bands at 4 k-points): 29 s on 32 vCPUs (Intel Xeon).", "r²SCAN+rVV10 single point with independent-particle optics (44 atoms, 48 k-points, 182 bands, k·p interpolation between the k-points): 80 s on 16 vCPUs (Intel Xeon).", "r²SCAN+rVV10 single point with independent-particle optics (44 atoms, 48 k-points, 1 k-point for the optics, 62 empty bands): 37 s on 16 vCPUs (Intel Xeon).", "Together these used 47 vCPU-minutes."]}}